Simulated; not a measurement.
{"subject": "Diffusion of Ca along the Σ5 (210)[001] symmetric tilt boundary of Mo (bcc)", "series": ["Solutes and the host's own atoms diffusing along the Σ5 (210)[001] symmetric tilt boundary of Mo (bcc), in which the moving element changes", "Diffusion of Ca along grain boundaries of Mo (bcc), in which the boundary changes", "Diffusion of Ca along the Σ5 (210)[001] symmetric tilt boundary of metals, in which the host changes"], "method": "Plane-wave PAW r²SCAN, at a cutoff of 450 eV, with no spin–orbit coupling, zero-point energy, tunnelling or entropy. The periodic cell has 146 sites and one defect, 7.0 Å from its images. Its size is fixed, as are the atoms at its second boundary, 13.1 Å away. The perfect crystal's cell has 128 sites, and meshes that are about as dense. A learned potential proposed the defect's forms and the hops between them, some of several atoms at once, within about 4.5 Å of the boundary. An optimiser of ours then relaxed on r²SCAN's forces the forms that might be lowest, and the forms and saddles of the lowest routes, aiming at 0.03 eV/Å, on 4 k-points and with a Gaussian smearing of 0.25 eV. Those runs had no spin. It passed by those of the host's hops that the potential, corrected by the case's DFT results, put about 0.3 eV or more under their route's top. For some lesser hop it found only a path that stays under the route's top, and no saddle. Hops in which atoms pass from site to site in a ring round the cell were left out. Each relaxed hop was traced from end to end, in steps that move no atom by more than about 1 Å, so a short one may have no points but its ends and its top. No frequencies were calculated. Each energy is a single point on 24 k-points, with a search for lower electronic states, extrapolated from a smearing of 0.15 eV. There the program solves a few k-points and interpolates to the rest, and the search's trials take a coarser mesh. The other methods are such single points on r²SCAN's deciding structures, on 24 k-points, scaled to their own volume of Mo: PBEsol (300 eV, lengths × 0.9932) and RPBE (300 eV, lengths × 1.008). Lengths, charges and moments are r²SCAN's. A route is a chain of hops that carries Ca on without end, at least partly along the named direction, and its migration barrier is its highest point over that defect's lowest form. A guest and its vacancy or extra atom travel together, within about half the cell's width, so routes on which they part are left out. Each activation energy counts from the lowest state in its own cell, so where the boundary binds the mover it can have a higher one than the crystal and still carry more. An activation energy adds the cost of forming that defect from the lowest state of Ca in the same cell, with the host's atoms taken from or given to the perfect crystal.", "known_errors": "In random cases without a gap, a second search, twice as hard and on another potential, changed the easiest direction's value by 0.03 eV on average (2% of the mean value), and by over 0.1 eV in 4 of 32, and the other direction's by 0.02 eV on average (1% of the mean value), and by over 0.1 eV in 3 of 32. In tests, mostly of metals' grain boundaries, a new search in a cell of about twice the area changed the easiest direction's value by 0.15 eV on average (8% of the mean value), and by over 0.1 eV in 7 of 12, and the other direction's by 0.13 eV on average (6% of the mean value), and by over 0.1 eV in 3 of 11. One ordered boundary or interface at 0 K isn't a real one, which is more disordered and has many routes.", "lab_check": "This sort missed its lab check, of activation energies in metals. Differences between guests in one metal were off by 0.41 eV, or 148% of their measured size. Differences between metals' self-diffusion were off by 0.50 eV, or 54% of their measured size. Most guests' measurements are of the triple product, which includes segregation, and were compared with the route's top over the guest in the perfect crystal. The median of three of our higher-energy boundaries stood for a polycrystal. Each was taken in its easiest direction, though a real polycrystal needs the harder ones too.", "clean_boundary": {"method": "r²SCAN", "crystal": "bcc", "sigma": 5, "disorientation_deg": 36.87, "energy_J_m2": 2.16, "excess_volume_A": 0.24, "work_of_separation_J_m2": 4.6, "roomiest_hole_radius_A": 2.07, "roomiest_hole_radius_in_the_bulk_A": 1.76, "repeat_in_coincidence_cells": 4, "found_by": "A search of 8,089 trials on interatomic potentials, ranked by the learned PET-MAD, varied the grains' slide, the boundary's number of atoms and its repeat, at the crystal's composition. r²SCAN relaxed the lowest candidates, and this is the lowest of those that ended soundly, or the simplest that ties with it. Another form lies within 3% of its energy."}, "doubts": ["Some of these results are doubtful; see the notes after them."], "in_the_perfect_crystal": [{"defect": "Ca on a site", "searched": {"PET-MAD": {"starts": 5, "forms": 1}, "r²SCAN": {"forms": 1}}, "forms": [{"form": "A", "Ca": {"neighbours_A": {"Mo": [2.81, 2.81, 2.81, 2.81, 2.81, 2.81, 2.81, 2.81, 3.17, 3.17, 3.17, 3.17, 3.17, 3.17]}, "next_atom_beyond_those_A": 4.47, "Voronoi_volume_A3": 16.8, "from_the_nearest_Mo_site_A": 0.0, "Bader_charge_e": 1.05}, "over_the_lowest_form_eV": {"r²SCAN": 0.0}}], "lowest_form_over_the_lowest_state_of_Ca_here_eV": {"r²SCAN": 0.0, "PBEsol": 0.0, "RPBE": 0.0}}, {"defect": "Ca in place of Mo, with one Mo vacancy", "searched": {"PET-MAD": {"starts": 25, "forms": 6, "paths": 15}, "r²SCAN": {"forms": 2, "paths": 2}}, "forms": [{"form": "A", "Ca": {"neighbours_A": {"Mo": [2.76, 2.76, 2.76, 2.97, 2.97, 2.97, 2.99, 2.99, 3.0, 3.2, 3.42, 3.42, 3.42]}, "next_atom_beyond_those_A": 4.02, "Voronoi_volume_A3": 19.8, "from_the_nearest_Mo_site_A": 0.49, "Bader_charge_e": 1.12}, "emptiest_Mo_site_before_it_was_emptied": {"neighbours_A": {"Mo": [2.73, 2.73, 2.73, 2.73, 2.73, 2.73, 2.73, 2.73, 3.15, 3.15, 3.15, 3.15, 3.15, 3.15]}, "next_atom_beyond_those_A": 4.46, "Voronoi_volume_A3": 15.6}, "nearest_atom_to_that_site_now_A": 2.24, "Ca_to_that_A": 2.24, "over_the_lowest_form_eV": {"r²SCAN": 0.0}}, {"form": "B", "Ca": {"neighbours_A": {"Mo": [2.81, 2.81, 2.81, 2.81, 2.81, 2.81, 2.82, 2.82, 3.16, 3.16, 3.16, 3.16, 3.18, 3.18]}, "next_atom_beyond_those_A": 4.45, "Voronoi_volume_A3": 16.8, "from_the_nearest_Mo_site_A": 0.02, "Bader_charge_e": 1.05}, "emptiest_Mo_site_before_it_was_emptied": {"neighbours_A": {"Mo": [2.73, 2.73, 2.73, 2.73, 2.73, 2.73, 2.73, 2.73, 3.15, 3.15, 3.15, 3.15, 3.15, 3.15]}, "next_atom_beyond_those_A": 4.46, "Voronoi_volume_A3": 15.6}, "nearest_atom_to_that_site_now_A": 2.66, "Ca_to_that_A": 4.44, "over_the_lowest_form_eV": {"r²SCAN": 0.66}}], "lowest_form_over_the_lowest_state_of_Ca_here_eV": {"r²SCAN": 2.42, "PBEsol": 2.42, "RPBE": 2.16}, "main_hops": [{"hop": 1, "between_forms": ["A", "A"], "atoms_that_move_A": [["Ca", 1.75]], "Ca_at_the_top": {"neighbours_A": {"Mo": [2.78, 2.78, 2.78, 2.78, 2.79, 2.79]}, "next_atom_beyond_those_A": 3.4, "Voronoi_volume_A3": 20.9, "Bader_charge_e": 1.13}, "top_over_its_two_ends_eV": {"r²SCAN": [0.24, 0.24]}, "top_over_the_lowest_form_eV": {"r²SCAN": 0.24}}, {"hop": 2, "between_forms": ["A", "B"], "atoms_that_move_A": [["Mo", 2.62]], "Mo_at_the_top": {"neighbours_A": {"Mo": [2.61, 2.69, 2.69, 2.72, 2.72, 2.8, 3.13, 3.14], "Ca": [3.08]}, "next_atom_beyond_those_A": 3.62, "Voronoi_volume_A3": 19.2, "Bader_charge_e": 0.02}, "top_over_its_two_ends_eV": {"r²SCAN": [1.67, 1.01]}, "top_over_the_lowest_form_eV": {"r²SCAN": 1.67}}], "lowest_route_in_any_direction": {"hops_in_a_repeat": 7, "repeat_A": 2.74, "highest_hop": 2, "migration_barrier_eV": {"r²SCAN": 1.67, "PBEsol": 1.55, "RPBE": 1.51}}}, {"defect": "Ca as an interstitial, or on a site beside an interstitial Mo atom", "not_calculated": "The learned potential put this defect's forms, and any routes that it found, over 1 eV above another's."}], "at_the_boundary": [{"defect": "Ca on a site", "searched": {"PET-MAD": {"starts": 43, "forms": 27}, "r²SCAN": {"forms": 3}}, "forms": [{"form": "A", "Ca": {"height_A": 1.14, "neighbours_A": {"Mo": [2.9, 2.91, 2.93, 2.93, 3.06, 3.13, 3.14, 3.16, 3.17, 3.19, 3.2, 3.22, 3.23, 3.47, 3.52]}, "next_atom_beyond_those_A": 4.06, "Voronoi_volume_A3": 20.0, "from_the_nearest_Mo_site_A": 0.27, "Bader_charge_e": 1.19}, "over_the_lowest_form_eV": {"r²SCAN": 0.0}}, {"form": "B", "Ca": {"height_A": 1.13, "neighbours_A": {"Mo": [2.88, 2.89, 2.92, 2.93, 2.95, 3.14, 3.18, 3.18, 3.18, 3.2, 3.22, 3.23, 3.26, 3.51, 3.52]}, "next_atom_beyond_those_A": 4.01, "Voronoi_volume_A3": 19.9, "from_the_nearest_Mo_site_A": 0.33, "Bader_charge_e": 1.19}, "over_the_lowest_form_eV": {"r²SCAN": 0.05}}, {"form": "C", "Ca": {"height_A": 1.13, "neighbours_A": {"Mo": [2.87, 2.88, 2.92, 2.92, 2.93, 3.14, 3.15, 3.18, 3.19, 3.21, 3.23, 3.26, 3.26, 3.52, 3.52]}, "next_atom_beyond_those_A": 3.99, "Voronoi_volume_A3": 19.9, "from_the_nearest_Mo_site_A": 0.37, "Bader_charge_e": 1.18}, "over_the_lowest_form_eV": {"r²SCAN": 0.07}}], "lowest_form_over_the_lowest_state_of_Ca_here_eV": {"r²SCAN": 0.0, "PBEsol": 0.0, "RPBE": 0.0}}, {"defect": "Ca in place of Mo, with one Mo vacancy", "searched": {"PET-MAD": {"starts": 329, "forms": 296, "paths": 412}, "r²SCAN": {"forms": 56, "paths": 21, "further_tops_looked_at": 23}}, "forms": [{"form": "A", "Ca": {"height_A": 1.05, "neighbours_A": {"Mo": [2.9, 2.96, 2.96, 2.97, 3.08, 3.11, 3.15, 3.17, 3.2, 3.21, 3.22, 3.23, 3.28, 3.53, 3.6, 3.69]}, "next_atom_beyond_those_A": 4.49, "Voronoi_volume_A3": 20.4, "from_the_nearest_Mo_site_A": 0.45, "Bader_charge_e": 1.2}, "emptiest_Mo_site_before_it_was_emptied": {"height_A": 0.29, "neighbours_A": {"Mo": [2.51, 2.57, 2.59, 2.64, 2.72, 2.76, 2.78, 2.94, 3.03]}, "next_atom_beyond_those_A": 3.26, "Voronoi_volume_A3": 15.8}, "nearest_atom_to_that_site_now_A": 1.46, "Ca_to_that_A": 4.02, "host_atoms_well_off_their_sites": 2, "over_the_lowest_form_eV": {"r²SCAN": 0.0}}, {"form": "B", "Ca": {"height_A": 0.04, "neighbours_A": {"Mo": [2.61, 2.91, 2.93, 2.95, 3.03, 3.07, 3.09, 3.21, 3.28, 3.37, 3.37]}, "next_atom_beyond_those_A": 3.47, "Voronoi_volume_A3": 21.1, "from_the_nearest_Mo_site_A": 1.05, "Bader_charge_e": 1.16}, "emptiest_Mo_site_before_it_was_emptied": {"height_A": 0.29, "neighbours_A": {"Mo": [2.51, 2.57, 2.59, 2.64, 2.72, 2.76, 2.78, 2.94, 3.03]}, "next_atom_beyond_those_A": 3.26, "Voronoi_volume_A3": 15.8}, "nearest_atom_to_that_site_now_A": 1.54, "Ca_to_that_A": 1.54, "over_the_lowest_form_eV": {"r²SCAN": 0.08}}, {"form": "C", "Ca": {"height_A": 1.29, "neighbours_A": {"Mo": [2.9, 2.98, 2.99, 3.09, 3.12, 3.21, 3.21, 3.22, 3.24, 3.3, 3.4, 3.4, 3.43]}, "next_atom_beyond_those_A": 3.71, "Voronoi_volume_A3": 23.0, "from_the_nearest_Mo_site_A": 0.53, "Bader_charge_e": 1.25}, "emptiest_Mo_site_before_it_was_emptied": {"height_A": 2.37, "neighbours_A": {"Mo": [2.58, 2.67, 2.7, 2.71, 2.72, 2.75, 2.77, 3.0, 3.08, 3.09, 3.1, 3.11, 3.22]}, "next_atom_beyond_those_A": 4.1, "Voronoi_volume_A3": 15.8}, "nearest_atom_to_that_site_now_A": 2.33, "Ca_to_that_A": 2.33, "host_atoms_well_off_their_sites": 5, "over_the_lowest_form_eV": {"r²SCAN": 1.42}}, {"form": "D", "Ca": {"height_A": 2.04, "neighbours_A": {"Mo": [2.65, 2.83, 2.84, 2.95, 2.97, 2.99, 2.99, 3.21, 3.23, 3.29, 3.32, 3.35, 3.38]}, "next_atom_beyond_those_A": 4.11, "Voronoi_volume_A3": 20.0, "from_the_nearest_Mo_site_A": 0.39, "Bader_charge_e": 1.12}, "emptiest_Mo_site_before_it_was_emptied": {"height_A": 1.03, "neighbours_A": {"Mo": [2.55, 2.63, 2.65, 2.65, 2.7, 2.73, 2.8, 3.05, 3.08, 3.13, 3.19, 3.26, 3.33]}, "next_atom_beyond_those_A": 4.12, "Voronoi_volume_A3": 15.8}, "nearest_atom_to_that_site_now_A": 2.46, "Ca_to_that_A": 2.76, "over_the_lowest_form_eV": {"r²SCAN": 2.12}}, {"form": "E", "Ca": {"height_A": 2.05, "neighbours_A": {"Mo": [2.65, 2.82, 2.84, 2.96, 2.97, 2.98, 3.01, 3.21, 3.22, 3.3, 3.31, 3.33, 3.43]}, "next_atom_beyond_those_A": 4.11, "Voronoi_volume_A3": 20.0, "from_the_nearest_Mo_site_A": 0.47, "Bader_charge_e": 1.12}, "emptiest_Mo_site_before_it_was_emptied": {"height_A": 1.04, "neighbours_A": {"Mo": [2.57, 2.63, 2.65, 2.65, 2.69, 2.79, 2.83, 3.03, 3.06, 3.11, 3.13, 3.17, 3.32]}, "next_atom_beyond_those_A": 4.13, "Voronoi_volume_A3": 15.8}, "nearest_atom_to_that_site_now_A": 2.48, "Ca_to_that_A": 2.75, "host_atoms_well_off_their_sites": 2, "over_the_lowest_form_eV": {"r²SCAN": 2.14}}, {"form": "F", "Ca": {"height_A": 1.06, "neighbours_A": {"Mo": [2.72, 2.73, 2.76, 2.79, 2.85]}, "next_atom_beyond_those_A": 3.15, "Voronoi_volume_A3": 20.0, "from_the_nearest_Mo_site_A": 0.51, "Bader_charge_e": 1.09}, "emptiest_Mo_site_before_it_was_emptied": {"height_A": 2.45, "neighbours_A": {"Mo": [2.59, 2.64, 2.64, 2.72, 2.73, 2.76, 2.78, 2.8, 3.06, 3.08, 3.13, 3.13, 3.16]}, "next_atom_beyond_those_A": 4.29, "Voronoi_volume_A3": 15.4}, "nearest_atom_to_that_site_now_A": 2.42, "Ca_to_that_A": 2.68, "host_atoms_well_off_their_sites": 2, "over_the_lowest_form_eV": {"r²SCAN": 3.06}}], "lowest_form_over_the_lowest_state_of_Ca_here_eV": {"r²SCAN": 0.31, "PBEsol": 0.22, "RPBE": 0.17}, "main_hops": [{"hop": 1, "between_forms": ["one that isn't listed", "D"], "atoms_that_move_A": [["Mo", 2.62], ["Ca", 2.43], ["Mo", 1.06], ["Mo", 0.87], ["Mo", 0.84], ["Mo", 0.83]], "Ca_at_the_top": {"height_A": 2.04, "neighbours_A": {"Mo": [2.7, 2.81, 2.91, 2.94, 2.94, 3.0, 3.0, 3.16, 3.17, 3.28, 3.29, 3.36, 3.41]}, "next_atom_beyond_those_A": 3.87, "Voronoi_volume_A3": 19.5, "Bader_charge_e": 1.11}, "top_over_the_lowest_form_eV": {"r²SCAN": 2.57}}, {"hop": 2, "between_forms": ["one that isn't listed", "one that isn't listed"], "atoms_that_move_A": [["Mo", 2.68], ["Mo", 2.42], ["Mo", 1.87], ["Mo", 1.37]], "Mo_at_the_top": {"height_A": 1.17, "neighbours_A": {"Mo": [2.61, 2.62, 2.62, 2.69, 2.76, 2.9, 2.96, 2.98], "Ca": [2.98]}, "next_atom_beyond_those_A": 3.67, "Voronoi_volume_A3": 18.8, "Bader_charge_e": -0.08}, "top_over_the_lowest_form_eV": {"r²SCAN": 2.59}}, {"hop": 3, "between_forms": ["one that isn't listed", "one that isn't listed"], "atoms_that_move_A": [["Mo", 3.28], ["Mo", 3.16], ["Mo", 2.25], ["Mo", 1.82], ["Mo", 1.21]], "Mo_at_the_top": {"height_A": 0.05, "neighbours_A": {"Mo": [2.54, 2.55, 2.62, 2.63, 2.68, 2.75, 2.99], "Ca": [2.99]}, "next_atom_beyond_those_A": 3.27, "Voronoi_volume_A3": 16.6, "Bader_charge_e": -0.12}, "top_over_the_lowest_form_eV": {"r²SCAN": 2.59}}, {"hop": 4, "between_forms": ["C", "D"], "atoms_that_move_A": [["Mo", 2.65], ["Ca", 2.38], ["Mo", 0.94]], "Ca_at_the_top": {"height_A": 2.04, "neighbours_A": {"Mo": [2.7, 2.78, 2.94, 2.94, 2.95, 2.95, 2.98, 3.15, 3.17, 3.23, 3.28, 3.36, 3.41]}, "next_atom_beyond_those_A": 3.83, "Voronoi_volume_A3": 19.3, "Bader_charge_e": 1.1}, "top_over_its_two_ends_eV": {"r²SCAN": [1.21, 0.51]}, "top_over_the_lowest_form_eV": {"r²SCAN": 2.63}}, {"hop": 5, "between_forms": ["one that isn't listed", "F"], "atoms_that_move_A": [["Mo", 2.23], ["Mo", 1.09]], "Mo_at_the_top": {"height_A": 0.39, "neighbours_A": {"Mo": [2.49, 2.49, 2.58, 2.71, 2.77, 3.11, 3.22], "Ca": [2.83]}, "next_atom_beyond_those_A": 3.61, "Voronoi_volume_A3": 19.0, "Bader_charge_e": -0.2}, "top_over_the_lowest_form_eV": {"r²SCAN": 3.07}}, {"hop": 6, "between_forms": ["F", "E"], "atoms_that_move_A": [["Ca", 2.28], ["Mo", 1.04]], "Ca_at_the_top": {"height_A": 1.32, "neighbours_A": {"Mo": [2.61, 2.62, 2.65]}, "next_atom_beyond_those_A": 2.94, "Voronoi_volume_A3": 21.5, "Bader_charge_e": 1.1}, "top_over_its_two_ends_eV": {"r²SCAN": [0.06, 0.98]}, "top_over_the_lowest_form_eV": {"r²SCAN": 3.11}}], "lowest_route_along_[001]": {"hops_in_a_repeat": 38, "repeat_A": {"[001]": 12.6, "[1-20]": 0.0}, "highest_hop": 4, "migration_barrier_eV": {"r²SCAN": 2.63, "PBEsol": 2.68, "RPBE": 2.54}}, "lowest_route_along_[1-20]": {"highest_hop": 6, "migration_barrier_eV": {"r²SCAN": 3.11, "PBEsol": 3.22, "RPBE": 3.07}}}, {"defect": "Ca as an interstitial, or on a site beside an interstitial Mo atom", "searched": {"PET-MAD": {"starts": 344, "forms": 179, "paths": 1311}, "r²SCAN": {"forms": 25, "paths": 11, "further_tops_looked_at": 13}}, "forms": [{"form": "A", "Ca": {"height_A": 1.11, "neighbours_A": {"Mo": [2.84, 2.88, 2.92, 2.95, 2.95, 3.19, 3.21, 3.27, 3.27, 3.28, 3.29, 3.33, 3.35, 3.39, 3.56, 3.6]}, "next_atom_beyond_those_A": 4.04, "Voronoi_volume_A3": 20.5, "from_the_nearest_Mo_site_A": 0.36, "Bader_charge_e": 1.2}, "Mo_atom_farthest_off_a_site": {"height_A": 0.09, "neighbours_A": {"Mo": [2.27, 2.54, 2.54, 2.63, 2.64]}, "next_atom_beyond_those_A": 3.01, "Voronoi_volume_A3": 16.0, "from_the_nearest_Mo_site_A": 1.45}, "Ca_to_that_A": 3.35, "host_atoms_well_off_their_sites": 2, "over_the_lowest_form_eV": {"r²SCAN": 0.0}}, {"form": "B", "Ca": {"height_A": 1.1, "neighbours_A": {"Mo": [2.84, 2.88, 2.92, 2.94, 2.95, 3.19, 3.2, 3.27, 3.27, 3.28, 3.28, 3.34, 3.37, 3.39, 3.56, 3.6]}, "next_atom_beyond_those_A": 4.03, "Voronoi_volume_A3": 20.4, "from_the_nearest_Mo_site_A": 0.38, "Bader_charge_e": 1.2}, "Mo_atom_farthest_off_a_site": {"height_A": 0.1, "neighbours_A": {"Mo": [2.27, 2.54, 2.55, 2.63, 2.64]}, "next_atom_beyond_those_A": 3.01, "Voronoi_volume_A3": 16.0, "from_the_nearest_Mo_site_A": 1.57}, "Ca_to_that_A": 3.37, "host_atoms_well_off_their_sites": 6, "over_the_lowest_form_eV": {"r²SCAN": 0.01}}, {"form": "C", "Ca": {"height_A": 1.11, "neighbours_A": {"Mo": [2.85, 2.89, 2.96, 2.96, 3.03, 3.19, 3.24, 3.24, 3.25, 3.26, 3.26, 3.29, 3.3, 3.38, 3.52, 3.59]}, "next_atom_beyond_those_A": 4.1, "Voronoi_volume_A3": 20.6, "from_the_nearest_Mo_site_A": 0.32, "Bader_charge_e": 1.21}, "Mo_atom_farthest_off_a_site": {"height_A": 0.11, "neighbours_A": {"Mo": [2.28, 2.5, 2.52, 2.69, 2.73, 2.97]}, "next_atom_beyond_those_A": 3.0, "Voronoi_volume_A3": 16.1, "from_the_nearest_Mo_site_A": 1.55}, "Ca_to_that_A": 3.38, "host_atoms_well_off_their_sites": 2, "over_the_lowest_form_eV": {"r²SCAN": 0.04}}, {"form": "D", "Ca": {"height_A": 1.14, "neighbours_A": {"Mo": [2.78, 2.91, 2.94, 2.95, 2.96, 3.15, 3.2, 3.21, 3.24, 3.27, 3.28, 3.29, 3.31, 3.47, 3.53, 3.54]}, "next_atom_beyond_those_A": 4.08, "Voronoi_volume_A3": 20.2, "from_the_nearest_Mo_site_A": 0.32, "Bader_charge_e": 1.19}, "Mo_atom_farthest_off_a_site": {"height_A": 0.03, "neighbours_A": {"Mo": [2.31, 2.48, 2.56, 2.57, 2.77, 2.84]}, "next_atom_beyond_those_A": 3.12, "Voronoi_volume_A3": 16.0, "from_the_nearest_Mo_site_A": 1.63}, "Ca_to_that_A": 3.47, "host_atoms_well_off_their_sites": 1, "over_the_lowest_form_eV": {"r²SCAN": 0.05}}, {"form": "E", "Ca": {"height_A": 0.0, "neighbours_A": {"Mo": [2.29, 2.59, 2.62, 2.63]}, "next_atom_beyond_those_A": 2.91, "Voronoi_volume_A3": 16.9, "from_the_nearest_Mo_site_A": 1.54, "Bader_charge_e": 0.91}, "over_the_lowest_form_eV": {"r²SCAN": 1.48}}, {"form": "F", "Ca": {"height_A": 0.01, "neighbours_A": {"Mo": [2.29, 2.59, 2.62, 2.63]}, "next_atom_beyond_those_A": 2.92, "Voronoi_volume_A3": 16.8, "from_the_nearest_Mo_site_A": 1.5, "Bader_charge_e": 0.91}, "host_atoms_well_off_their_sites": 1, "over_the_lowest_form_eV": {"r²SCAN": 1.52}}], "lowest_form_over_the_lowest_state_of_Ca_here_eV": {"r²SCAN": 1.88, "PBEsol": 1.93, "RPBE": 1.78}, "main_hops": [{"hop": 1, "between_forms": ["E", "E"], "atoms_that_move_A": [["Ca", 1.64], ["Mo", 1.05], ["Mo", 1.05], ["Mo", 0.82]], "Ca_at_the_top": {"height_A": 0.0, "neighbours_A": {"Mo": [2.38, 2.39, 2.73, 2.74, 2.92, 2.92, 2.93, 2.93, 3.04, 3.04]}, "next_atom_beyond_those_A": 3.64, "Voronoi_volume_A3": 16.4, "Bader_charge_e": 0.89}, "top_over_its_two_ends_eV": {"r²SCAN": [0.5, 0.5]}, "top_over_the_lowest_form_eV": {"r²SCAN": 1.98}}, {"hop": 2, "between_forms": ["F", "D"], "atoms_that_move_A": [["Mo", 2.87], ["Mo", 2.75], ["Mo", 1.96], ["Ca", 1.18], ["Mo", 1.04]], "Ca_at_the_top": {"height_A": 0.22, "neighbours_A": {"Mo": [2.41, 2.51, 2.57]}, "next_atom_beyond_those_A": 2.89, "Voronoi_volume_A3": 17.0, "Bader_charge_e": 0.93}, "top_over_its_two_ends_eV": {"r²SCAN": [1.38, 2.85]}, "top_over_the_lowest_form_eV": {"r²SCAN": 2.9}}], "lowest_route_along_[001]": {"hops_in_a_repeat": 9, "repeat_A": {"[001]": 12.6, "[1-20]": 0.0}, "highest_hop": 1, "migration_barrier_eV": {"r²SCAN": 1.98, "PBEsol": 1.89, "RPBE": 2.08}}, "lowest_route_along_[1-20]": {"hops_in_a_repeat": 10, "repeat_A": {"[001]": 0.0, "[1-20]": 7.05}, "highest_hop": 2, "migration_barrier_eV": {"r²SCAN": 2.9, "PBEsol": 2.68, "RPBE": 2.82}}}], "result": {"in the perfect crystal": {"carried_in_r²SCAN_by": "Ca in place of Mo, with one Mo vacancy", "activation_energy_eV": {"r²SCAN": 4.1, "PBEsol": 3.98, "RPBE": 3.67}}, "along [001]": {"carried_in_r²SCAN_by": "Ca in place of Mo, with one Mo vacancy", "activation_energy_eV": {"r²SCAN": 2.94, "PBEsol": 2.89, "RPBE": 2.71}}, "along [1-20]": {"carried_in_r²SCAN_by": "Ca in place of Mo, with one Mo vacancy", "activation_energy_eV": {"r²SCAN": 3.42, "PBEsol": 3.43, "RPBE": 3.23}}, "segregation_energy_eV_negative_if_bound": {"r²SCAN": -1.53, "PBEsol": -1.29, "RPBE": -1.43}, "easiest_top_over_the_lowest_state_in_the_perfect_crystal_eV": {"r²SCAN": 1.41, "PBEsol": 1.6, "RPBE": 1.28}, "easiest_direction_less_the_perfect_crystal_eV": {"r²SCAN": -1.16, "PBEsol": -1.09, "RPBE": -0.96}, "agreement": "The methods agree on the sign. In r²SCAN, PBEsol and RPBE the activation energy is lower along the boundary. They span 0.20 eV, or 17% of the largest.", "with_the_segregation_energy_counted": {"about": "That difference plus the segregation energy is the change in the activation energy of the flux of Ca, while it's dilute and in equilibrium with the perfect crystal. A strongly bound one soon fills its sites, and then gains less.", "easiest_direction_less_the_perfect_crystal_eV": {"r²SCAN": -2.69, "PBEsol": -2.38, "RPBE": -2.39}, "agreement": "The methods agree on the sign. In r²SCAN, PBEsol and RPBE that flux has a lower activation energy along the boundary. They span 0.31 eV, or 12% of the largest."}, "log10_rates": {"about": "The common logarithm of (kT/h) exp(−E/kT), per second, with that activation energy as E. The prefactor is assumed, and entropies and correlation are left out, so it may be off by a few powers of ten.", "at_100_C": {"easiest direction": {"r²SCAN": -26.8, "PBEsol": -26.1, "RPBE": -23.7, "spread": 3.1}, "perfect crystal": {"r²SCAN": -42.5, "PBEsol": -40.9, "RPBE": -36.7, "spread": 5.8}}, "at_400_C": {"easiest direction": {"r²SCAN": -8.9, "PBEsol": -8.5, "RPBE": -7.1, "spread": 1.8}, "perfect crystal": {"r²SCAN": -17.5, "PBEsol": -16.7, "RPBE": -14.3, "spread": 3.2}}}}, "structures": {"of": "Ca in place of Mo, with one Mo vacancy, at the boundary, relaxed in r²SCAN", "cell_A": [[12.6031, 0.0, 0.0], [0.0, 7.0453, 0.0], [0.0, 0.0, 26.1918]], "boundary_at_z_A": 13.1, "symbols": "Mo Mo Mo Mo Mo Mo Mo Mo Mo Mo Mo Mo Mo Mo Mo Mo Mo Mo Mo Mo Mo Mo Mo Mo Mo Mo Mo Mo Mo Mo Mo Mo Mo Mo Mo Mo Mo Mo Mo Mo Mo Mo Mo Mo Mo Mo Mo Mo Mo Mo Mo Mo Mo Mo Mo Mo Mo Mo Mo Mo Mo Mo Mo Mo Mo Mo Mo Mo Mo Mo Mo Mo Mo Mo Mo Mo Mo Mo Mo Mo Mo Mo Mo Mo Mo Mo Mo Mo Mo Mo Mo Mo Mo Mo Mo Mo Mo Mo Mo Mo Mo Mo Mo Mo Mo Mo Mo Mo Mo Mo Mo Mo Mo Mo Mo Mo Mo Mo Mo Mo Mo Mo Mo Mo Mo Mo Mo Mo Mo Mo Mo Mo Mo Mo Mo Mo Mo Mo Mo Mo Mo Mo Mo Mo Ca", "lowest_form_A": [[9.45, 1.68, 0.0], [4.4, 1.76, 0.13], [6.96, 1.77, 0.29], [11.81, 4.15, 1.01], [2.4, 4.18, 1.03], [8.64, 4.18, 1.04], [5.54, 4.22, 1.05], [0.78, 6.44, 1.41], [10.29, 6.4, 1.43], [3.93, 6.38, 1.48], [7.13, 6.35, 1.51], [11.78, 6.35, 24.68], [2.38, 6.38, 24.72], [8.61, 6.4, 24.76], [5.52, 6.44, 24.79], [0.76, 4.22, 25.15], [10.26, 4.18, 25.15], [3.9, 4.18, 25.16], [7.09, 4.15, 25.18], [11.94, 1.77, 25.9], [1.9, 1.76, 26.06], [11.83, 1.4, 2.28], [2.43, 1.38, 2.37], [8.68, 1.37, 2.45], [5.54, 1.36, 2.49], [0.82, 3.5, 3.03], [10.26, 3.5, 3.05], [3.99, 3.51, 3.07], [7.11, 3.5, 3.09], [11.85, 5.63, 3.68], [2.4, 5.62, 3.71], [8.7, 5.62, 3.74], [5.55, 5.62, 3.75], [0.82, 0.65, 4.42], [10.29, 0.64, 4.43], [3.97, 0.65, 4.45], [7.13, 0.65, 4.48], [11.85, 2.78, 5.13], [2.4, 2.78, 5.15], [8.71, 2.78, 5.18], [5.55, 2.78, 5.2], [0.83, 4.87, 5.83], [10.28, 4.88, 5.84], [3.98, 4.88, 5.86], [7.13, 4.88, 5.87], [11.86, 6.98, 6.54], [2.4, -0.07, 6.56], [8.71, 6.98, 6.58], [5.55, -0.07, 6.59], [0.83, 2.02, 7.26], [10.29, 2.03, 7.25], [3.98, 2.03, 7.27], [7.13, 2.03, 7.29], [11.87, 4.13, 7.94], [2.41, 4.13, 7.93], [8.72, 4.14, 7.97], [5.56, 4.14, 7.97], [0.83, 6.26, 8.67], [10.3, 6.27, 8.69], [4.0, 6.27, 8.73], [7.16, 6.27, 8.7], [11.86, 1.28, 9.41], [2.39, 1.29, 9.39], [8.73, 1.29, 9.43], [5.59, 1.3, 9.42], [0.83, 3.41, 10.02], [10.3, 3.41, 10.02], [3.99, 3.41, 10.05], [7.16, 3.43, 10.04], [11.91, 5.56, 10.79], [2.31, 5.48, 10.69], [8.82, 5.57, 10.81], [5.76, 5.51, 10.77], [0.76, 0.58, 11.66], [10.26, 0.59, 11.74], [7.16, 0.58, 11.68], [11.81, 2.84, 12.06], [2.34, 2.9, 12.07], [8.69, 2.85, 12.07], [5.55, 2.91, 12.08], [2.05, 5.22, 13.25], [11.55, 5.3, 13.26], [8.51, 5.3, 13.27], [5.58, 5.19, 13.32], [0.71, 2.95, 14.1], [10.18, 2.93, 14.11], [3.88, 2.97, 14.11], [7.06, 2.91, 14.12], [11.76, 0.76, 14.57], [2.27, 0.81, 14.68], [8.65, 0.75, 14.57], [5.53, 0.8, 14.7], [0.69, 5.76, 15.39], [10.16, 5.74, 15.44], [3.86, 5.79, 15.34], [7.03, 5.74, 15.46], [11.75, 3.62, 16.13], [2.3, 3.66, 16.13], [8.6, 3.61, 16.14], [5.46, 3.64, 16.15], [0.74, 1.49, 16.78], [10.19, 1.48, 16.8], [3.89, 1.5, 16.81], [7.03, 1.48, 16.82], [11.77, 6.43, 17.49], [2.32, 6.43, 17.51], [8.62, 6.42, 17.51], [5.46, 6.43, 17.53], [0.74, 4.31, 18.21], [10.19, 4.3, 18.23], [3.89, 4.32, 18.22], [7.04, 4.3, 18.25], [11.76, 2.18, 18.91], [2.32, 2.19, 18.91], [8.61, 2.18, 18.93], [5.47, 2.19, 18.94], [0.75, 0.07, 19.61], [10.19, 7.11, 19.62], [3.9, 0.07, 19.64], [7.04, 7.11, 19.66], [11.77, 5.0, 20.32], [2.33, 5.0, 20.34], [8.62, 5.0, 20.35], [5.48, 5.0, 20.36], [0.75, 2.89, 20.99], [10.2, 2.89, 21.01], [3.9, 2.89, 21.03], [7.05, 2.88, 21.06], [11.78, 0.74, 21.73], [2.34, 0.75, 21.74], [8.62, 0.74, 21.76], [5.48, 0.74, 21.78], [0.76, 5.69, 22.45], [10.2, 5.69, 22.46], [3.91, 5.7, 22.48], [7.05, 5.71, 22.51], [11.8, 3.56, 23.1], [2.32, 3.57, 23.11], [8.65, 3.56, 23.14], [5.48, 3.56, 23.15], [0.76, 1.42, 23.7], [10.23, 1.42, 23.73], [3.86, 1.43, 23.81], [7.07, 1.44, 23.91], [3.95, 7.46, 12.05]], "top_of_the_easiest_route_A": [[9.45, 1.68, 0.0], [4.4, 1.76, 0.13], [6.96, 1.77, 0.29], [11.81, 4.15, 1.01], [2.4, 4.18, 1.03], [8.64, 4.18, 1.04], [5.54, 4.22, 1.05], [0.78, 6.44, 1.41], [10.29, 6.4, 1.43], [3.93, 6.38, 1.48], [7.13, 6.35, 1.51], [11.78, 6.35, 24.68], [2.38, 6.38, 24.72], [8.61, 6.4, 24.76], [5.52, 6.44, 24.79], [0.76, 4.22, 25.15], [10.26, 4.18, 25.15], [3.9, 4.18, 25.16], [7.09, 4.15, 25.18], [11.94, 1.77, 25.9], [1.9, 1.76, 26.06], [11.81, 1.44, 2.28], [2.42, 1.43, 2.37], [8.66, 1.42, 2.46], [5.53, 1.41, 2.48], [0.8, 3.56, 3.03], [10.24, 3.56, 3.05], [3.97, 3.56, 3.07], [7.09, 3.55, 3.09], [11.82, 5.7, 3.68], [2.37, 5.69, 3.7], [8.67, 5.69, 3.73], [5.52, 5.69, 3.75], [0.78, 0.74, 4.4], [10.25, 0.73, 4.43], [3.93, 0.73, 4.44], [7.1, 0.73, 4.47], [11.81, 2.88, 5.13], [2.36, 2.88, 5.13], [8.66, 2.88, 5.19], [5.51, 2.88, 5.2], [0.78, 4.98, 5.81], [10.23, 4.99, 5.83], [3.94, 4.99, 5.84], [7.09, 4.98, 5.86], [11.8, 7.11, 6.54], [2.35, 0.06, 6.52], [8.66, 7.1, 6.57], [5.51, 0.05, 6.58], [0.77, 2.17, 7.24], [10.22, 2.19, 7.24], [3.93, 2.16, 7.26], [7.08, 2.17, 7.29], [11.8, 4.29, 7.91], [2.34, 4.29, 7.9], [8.64, 4.3, 8.02], [5.51, 4.28, 7.98], [0.77, 6.43, 8.62], [10.23, 6.45, 8.61], [3.91, 6.42, 8.66], [7.06, 6.42, 8.67], [11.76, 1.51, 9.4], [2.32, 1.47, 9.36], [8.61, 1.5, 9.42], [5.49, 1.48, 9.39], [0.78, 3.62, 10.01], [10.25, 3.57, 10.03], [3.88, 3.59, 10.03], [7.06, 3.54, 10.12], [11.84, 5.79, 10.62], [2.32, 5.74, 10.62], [5.44, 5.72, 10.72], [0.65, 0.82, 11.59], [3.85, 0.73, 11.61], [6.92, 0.84, 11.74], [11.83, 3.1, 12.08], [2.32, 2.92, 12.06], [9.75, 1.42, 11.92], [5.41, 2.9, 12.05], [1.04, 5.42, 12.89], [11.16, 5.53, 13.11], [3.62, 5.32, 12.92], [8.73, 4.41, 13.33], [6.16, 5.25, 13.17], [0.79, 2.94, 14.14], [10.32, 2.68, 14.15], [3.97, 2.87, 14.14], [7.21, 2.57, 14.01], [11.9, 0.63, 14.6], [2.39, 0.62, 14.54], [8.67, 0.42, 14.53], [5.5, 0.61, 14.53], [0.79, 5.6, 15.44], [10.22, 5.52, 15.51], [4.04, 5.6, 15.44], [7.16, 5.5, 15.49], [11.83, 3.46, 16.19], [2.4, 3.49, 16.16], [8.68, 3.35, 16.16], [5.58, 3.43, 16.13], [0.82, 1.34, 16.78], [10.26, 1.28, 16.82], [3.96, 1.34, 16.78], [7.11, 1.28, 16.78], [11.84, 6.3, 17.53], [2.39, 6.3, 17.52], [8.68, 6.25, 17.54], [5.53, 6.28, 17.53], [0.82, 4.17, 18.23], [10.25, 4.14, 18.25], [3.96, 4.16, 18.24], [7.1, 4.13, 18.25], [11.83, 2.05, 18.93], [2.38, 2.07, 18.92], [8.67, 2.02, 18.95], [5.53, 2.04, 18.93], [0.81, -0.04, 19.61], [10.24, 6.98, 19.64], [3.96, -0.05, 19.63], [7.09, 6.98, 19.66], [11.82, 4.89, 20.34], [2.38, 4.9, 20.34], [8.66, 4.88, 20.36], [5.52, 4.88, 20.36], [0.8, 2.8, 21.0], [10.24, 2.78, 21.02], [3.94, 2.79, 21.04], [7.09, 2.78, 21.07], [11.81, 0.66, 21.74], [2.37, 0.66, 21.74], [8.65, 0.64, 21.77], [5.52, 0.66, 21.78], [0.79, 5.63, 22.45], [10.23, 5.62, 22.47], [3.94, 5.63, 22.48], [7.08, 5.63, 22.52], [11.82, 3.5, 23.11], [2.34, 3.51, 23.13], [8.67, 3.5, 23.15], [5.5, 3.5, 23.16], [0.78, 1.37, 23.71], [10.25, 1.37, 23.74], [3.88, 1.39, 23.82], [7.09, 1.4, 23.91], [8.7, 5.86, 11.05]]}, "notes_on_the_results": {"doubts": ["For Ca in place of Mo, with one Mo vacancy, at the boundary: its highest hop along [001] moves 3 atoms at once, by 6.0 Å in all, in a cell only 7.0 Å wide, so its barrier may depend on that width.", "For Ca as an interstitial, or on a site beside an interstitial Mo atom, at the boundary: its highest hop along [1-20] moves 5 atoms at once, by 9.8 Å in all, in a cell only 7.0 Å wide, so its barrier may depend on that width."]}, "run_times": ["search for forms and paths on the learned potential PET-MAD, 35 runs (127 to 147 atoms): 1 to 5,602 s each on 8 vCPUs (AMD EPYC 9755).", "search for forms and paths on the learned potential PET-MAD, 3 runs (145 to 147 atoms): 34 to 9,448 s each on 16 vCPUs (AMD EPYC 9755).", "force constants on the learned potential PET-MAD, from which DFT's optimiser starts, 31 runs (145 to 147 atoms): 51 to 405 s each on 8 vCPUs (AMD EPYC 9755).", "r²SCAN relaxations of forms, paths and saddles in the DFT code, 40 runs (145 to 147 atoms): 16 to 367 s each on one H100.", "r²SCAN single point, with a search for lower electronic states, in the DFT code, 28 runs (127 to 147 atoms): 34 to 70 s each on one H100.", "PBEsol stresses of the perfect crystal, for its lattice, in the DFT code (1 atoms): 5 s on 16 vCPUs (AMD EPYC).", "PBEsol single point, with a search for lower electronic states, in the DFT code, 14 runs (127 to 147 atoms): 23 to 39 s each on one H100.", "RPBE stresses of the perfect crystal, for its lattice, in the DFT code (1 atoms): 4 s on 16 vCPUs (AMD EPYC).", "RPBE single point, with a search for lower electronic states, in the DFT code, 14 runs (127 to 147 atoms): 16 to 24 s each on one H100.", "r²SCAN single point, with a search for lower electronic states, in the DFT code (146 atoms): 46 s on one H200.", "PBEsol single point, with a search for lower electronic states, in the DFT code (146 atoms): 21 s on one H200.", "RPBE single point, with a search for lower electronic states, in the DFT code (146 atoms): 22 s on one H200.", "r²SCAN relaxations of forms, paths and saddles in the DFT code, 5 runs (127 to 128 atoms): 685 to 1,837 s each on 8 vCPUs (AMD EPYC 9755).", "r²SCAN single point, with a search for lower electronic states, in the DFT code (128 atoms): 265 s on 16 vCPUs (AMD EPYC).", "PBEsol single point, with a search for lower electronic states, in the DFT code (128 atoms): 143 s on 16 vCPUs (AMD EPYC).", "RPBE single point, with a search for lower electronic states, in the DFT code (128 atoms): 108 s on 16 vCPUs (AMD EPYC)."]}